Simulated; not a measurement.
{"formula": "Rb2TlInO4", "space_group": "P2/m", "property": "spin–orbit splittings at the band edges", "method": {"name": "r²SCAN with spin–orbit coupling", "program": "dft", "known_error": "In our tests on 11 semiconductors with no atom heavier than tellurium, r²SCAN's split-off energies were typically 5% under the measured ones (in Carrier and Wei, arXiv:cond-mat/0403409), while its gaps are usually too narrow, and its spin splittings have had only one test against measurement (Sakano et al., arXiv:1205.3005)."}, "notes": ["The bands, and so the gap, were made self-consistent with spin–orbit coupling, with no atom moved.", "The crystal has an inversion, which with time reversal keeps every level twofold, so no band's spins are split.", "Coordinates of k are in the reciprocal axes of the conventional cell.", "The remaining notes are on the crystal's structure and ground state.", "The gap of an oxide of Zn, Cd, In or tetravalent Sn in r²SCAN is often half the real one."], "values": {"r²SCAN_gap_without_the_coupling_eV": 1.68, "r²SCAN_gap_with_the_coupling_eV": 1.67, "valence_top_at": "zone-boundary point k = (0.5, 0.5, 0)", "conduction_bottom_at": "Γ", "valence_spin_splitting_meV": 0, "valence_spin_splitting_coefficient_α_eV_Å": 0, "conduction_spin_splitting_meV": 0, "conduction_spin_splitting_coefficient_α_eV_Å": 0}, "structure": {"cell": {"a": 5.921, "b": 3.409, "c": 6.698, "beta": 107.09}, "sites": [["Rb", "1a", 0, 0, 0], ["Rb", "1e", 0.5, 0.5, 0], ["Tl", "1f", 0, 0.5, 0.5], ["In", "1g", 0.5, 0, 0.5], ["O", "2m", 0.2382, 0, 0.6806], ["O", "2n", 0.2844, 0.5, 0.3218]], "relaxed_in": "r²SCAN", "starting_structure": "a calculated one from the Alexandria database"}, "ground_state": {"method": "r²SCAN", "program": "dft", "energy_above_hull_meV_per_atom": 5, "magnetic_order": "none"}, "notes_on_the_results": {"notes": ["Without the coupling, neither edge is a threefold level that lies clear of the other bands, so no split-off energy is given."]}, "run_times": {"this_property": ["r²SCAN+SOC single point with band energies (8 atoms, 72 k-points, with a search for the band edges over many further k-points): 6 s on 16 vCPUs (AMD EPYC)."]}}